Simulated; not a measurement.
{"formula": "Li2CeMoO4", "space_group": "I-4m2", "property": "refractive index and optical absorption", "method": {"name": "r²SCAN+U by independent particles, moved to HSE06's gap, without excitons, local fields, phonons or spin–orbit coupling", "program": "dft", "known_error": "We have no test on magnets, and in our tests on 54 other crystals with direct gaps over 1.2 eV, it missed the refractive index measured below the gap by 3% on average."}, "notes": ["Spin–orbit coupling, which is left out, splits a partly filled f shell, and may change the gap and this spectrum markedly.", "The onsets share the error of HSE06's gap. In our one test on a magnet of a 4d or 5d metal HSE06's gap was about 2 eV wider than the measured one, and in 44 magnetic insulators of 3d metals it missed by 0.7 eV on average.", "The remaining notes are on the crystal's structure and ground state.", "The gap in r²SCAN+U may be too narrow, but a U on Mo or W can also open a gap in a crystal that is really a metal.", "r²SCAN+U can choose the wrong magnetic order, or give one to a crystal that really has none."], "caution": "Some of these results are doubtful; see the notes after them.", "values": {"refractive_index_at_long_wavelengths": 2.0, "electronic_permittivity": 3.99, "refractive_index_at_589_nm": 2.05, "refractive_index_at_589_nm_by_polarisation": {"across c": 2.06, "along c": 2.03}, "birefringence_at_long_wavelengths": 0.029, "birefringence_at_589_nm": 0.039, "abbe_number": null, "onset_of_direct_absorption_at_1_per_μm_eV": 2.66, "onset_above_band_gap_eV": 0.31, "onset_of_direct_absorption_at_10_per_μm_eV": 5.16, "direct_absorption_at_589_nm_per_μm": 0, "efficiency_of_an_ideal_solar_cell_0.5_μm_thick_by_direct_absorption_percent": 6.8}, "structure": {"cell": {"a": 4.444, "c": 10.054}, "sites": [["Li", "2a", 0, 0, 0], ["Li", "2c", 0, 0.5, 0.25], ["Ce", "2b", 0, 0, 0.5], ["Mo", "2d", 0, 0.5, 0.75], ["O", "4e", 0, 0, 0.2514], ["O", "4f", 0, 0.5, 0.5382]], "relaxed_in": "r²SCAN+U (U = 1 eV on Ce and 2.7 eV on Mo)", "starting_structure": "a calculated one from the Alexandria database"}, "ground_state": {"method": "r²SCAN+U", "program": "dft", "energy_above_hull_meV_per_atom": 140, "magnetic_order": "antiferromagnetic"}, "notes_on_the_results": {"notes": ["Every transition is moved up by 1.31 eV, which makes the least direct gap 2.36 eV, as in HSE06. That is also its band gap, to within 0.02 eV.", "The transition across r²SCAN+U's least direct gap is forbidden or nearly so: its Kane energy 2|p|²/m is under 0.01 eV. No transition at that point up to 3.0 eV higher has a mean Kane energy of 1 eV.", "Some polarisation reaches 1 per μm at 2.63 eV, and at 3.17 eV all of them do, a spread of 0.54 eV. By axis, it is first reached at 2.64 eV across c and 2.89 eV along c. In between, the strongest absorption falls back to 1.3 per μm, at 3.06 eV.", "Up to 9 eV, the mean ε₂, smoothed by 0.1 eV, has peaks of 0.42 at 3.3 eV, 1.9 at 5.3 eV, 1.7 at 5.8 eV and 5.8 at 7.8 eV.", "The mean index rises by 0.0625 from 656 to 486 nm, for an Abbe number of 16.8, which doesn't count, since the crystal absorbs at or near those wavelengths.", "Sunlight (AM1.5G) offers 8.3 mA/cm² above the band gap of 2.34 eV, of which a film 500 nm thick on a mirror, with no reflection at its front, absorbs 3.7. With only the radiative loss of a perfect absorber with that gap, a film's efficiency would be 6.8%. That is as uncertain as the absorption near the edge.", "The shift exceeds the gap that it corrects, so the strength of the absorption near the edge is uncertain. Where that absorption is strong, the index is uncertain too, even at long wavelengths. In a magnet one shift for all transitions is crude, and those within an ion's own shell, which colour many such crystals, are missing. Its magnetic order, with its orbitals, has less symmetry than the given structure, and so adds to any difference between polarisations. Domains, or warmth, would average that part out. r²SCAN+U misplaces the f levels of Ce, so the transitions from or to them are unreliable.", "The order of its spins splits polarisations that the given structure makes alike, so the spread of the onsets is unsure, and the birefringence may owe something to that order.", "HSE06 can hold up moments and open a false gap in a compound of a 4d or 5d metal that is really a metal, as many ruthenates and molybdates are.", "The remaining notes are on the crystal's structure and ground state.", "One compound that might be among its lowest competing phases, LiCe₉Mo₁₆O₃₅ (space group C2/m, with 61 atoms in its primitive cell), went uncalculated, so the energy above the hull may be too low.", "The lowest calculated mixture of competing phases rests on the fitted energy of Mo, with which that metal's compounds are usually off by 0.1 eV for each of its atoms, and seldom by over 0.3. Alloys and other metal-rich compounds of Mo are left out in r²SCAN+U, and one of them might lower the mixture."]}, "run_times": {"this_property": ["HSE06 single point with band energies, 2 runs (16 atoms, 32 k-points, bands at 5 k-points, spin-polarised): 3.8 to 34 min each on 16 vCPUs (Intel Xeon).", "PBEsol+U single point, 2 runs (16 atoms, 20 k-points, spin-polarised): 19 to 58 s each on 4 vCPUs (Intel Xeon).", "PBEsol+U search for the lowest filling of the orbitals (16 atoms, 20 k-points, spin-polarised, light settings): 55 s on 4 vCPUs (Intel Xeon).", "r²SCAN+U single point with independent-particle optics, 2 runs (16 atoms, 210 k-points, spin-polarised): 2.5 min (1 k-point for the optics, 55 empty bands) and 15 min (79 empty bands, k·p interpolation between the k-points) on 16 vCPUs (Intel Xeon).", "Together these used 15 vCPU-hours."]}}